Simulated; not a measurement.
{"formula": "Rb4HgBi2", "space_group": "R-3m", "property": "spin–orbit splittings at the band edges", "method": {"name": "r²SCAN with spin–orbit coupling", "program": "dft", "known_error": "In our tests on 11 semiconductors with no atom heavier than tellurium, r²SCAN's split-off energies were typically 5% under the measured ones (in Carrier and Wei, arXiv:cond-mat/0403409), while its gaps are usually too narrow, and its spin splittings have had only one test against measurement (Sakano et al., arXiv:1205.3005)."}, "notes": ["The bands, and so the gap, were made self-consistent with spin–orbit coupling, with no atom moved.", "The crystal has an inversion, which with time reversal keeps every level twofold, so no band's spins are split.", "Coordinates of k are in the reciprocal axes of the conventional cell.", "The remaining notes are on the crystal's structure and ground state.", "The ground state's two gaps alone don't show whether spin–orbit coupling has inverted the bands.", "Without spin–orbit coupling, the gap in r²SCAN+rVV10 of a compound of Pb, Bi or Po can be far wider than the real one, as it is in PbTe and Bi₂Te₃.", "With spin–orbit coupling a gap in r²SCAN+rVV10 is usually too narrow, unless the bands are inverted, so it needn't be nearer the real one than the gap without."], "caution": "Some of these results are doubtful; see the notes after them.", "structure": {"cell": {"a": 6.275, "c": 30.921}, "sites": [["Rb", "6c", 0, 0, 0.2076], ["Rb", "6c", 0, 0, 0.3792], ["Hg", "3a", 0, 0, 0], ["Bi", "6c", 0, 0, 0.0886]], "relaxed_in": "r²SCAN+rVV10", "starting_structure": "a calculated one from the Open Quantum Materials Database"}, "values": {"r²SCAN_gap_without_the_coupling_eV": 0.75, "r²SCAN_gap_with_the_coupling_eV": 0.37, "valence_top_at": "Γ", "conduction_bottom_at": "Γ", "valence_spin_splitting_meV": 0, "valence_spin_splitting_coefficient_α_eV_Å": 0, "conduction_spin_splitting_meV": 0, "conduction_spin_splitting_coefficient_α_eV_Å": 0}, "ground_state": {"method": "r²SCAN+rVV10", "program": "dft", "energy_above_hull_meV_per_atom": 0, "magnetic_order": "none"}, "notes_on_the_results": {"notes": ["In so narrow a gap the coupling may have inverted the bands, which this calculation doesn't check.", "Without the coupling, the valence edge at the zone-boundary point k = (0.5, 0, 0.5) has three levels within 591 meV. With it, the second pair of levels there lies 412 meV lower than the first, and the third 1.03 eV lower. The closest fit to one threefold level has a split-off energy of 715 meV. That doesn't count as a value, since levels so far apart may be unrelated, and fit by chance.", "Without the coupling, the conduction edge isn't a threefold level that lies clear of the other bands, so it gets no split-off energy."]}, "run_times": {"this_property": ["r²SCAN single point, 2 runs (7 atoms): 9 s (32 k-points) and 15 s (108 k-points) on 4 vCPUs (Intel Xeon).", "r²SCAN single point with band energies, 2 runs (7 atoms, 64 k-points): 20 s (bands at 49 k-points) and 21 s (bands at 16 k-points) on 4 vCPUs (Intel Xeon).", "r²SCAN+SOC single point with band energies (7 atoms, 49 k-points, with a search for the band edges over many further k-points): 9 s on 16 vCPUs (Intel Xeon).", "Together these used 6.7 vCPU-minutes."]}}